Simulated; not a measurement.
{"formula": "LaY3S6", "space_group": "P2_1/m", "property": "dielectric response", "method": {"name": "r²SCAN perturbation theory, at 0 K", "program": "dft", "known_error": "In our tests against measurements, in r²SCAN, electronic permittivities of main-group and closed-shell compounds were typically 4% too high (65 crystals), and static ones under 20 were 4% off (85, mostly measured at room temperature)."}, "notes": ["In our tests on crystals that have gaps under 1.5 eV and no Pb or Bi, the electronic permittivity was up to 40% off.", "The indices and the reflectance, at normal incidence, hold well below the gap and above the vibrations, and the polarisability is by Clausius and Mossotti's relation. A single permittivity is a mean over directions, and the single index and the reflectance follow from the mean electronic permittivity. The principal indices are listed lowest first, and the birefringence is their spread.", "Tensors have x along a and y in the plane of a and b, and a Born tensor is that of the atom at its site's listed position, with a row for each direction of the field. An element's sites are numbered in the structure's order.", "The listed frequencies are harmonic, at Γ and transverse, with each degenerate set given once. Stability away from Γ wasn't calculated.", "The remaining notes are on the crystal's structure and ground state.", "The gap in r²SCAN is typically 20 to 30% too narrow, by our tests."], "caution": "Some of these results are doubtful; see the notes after them.", "structure": {"cell": {"a": 11.122, "b": 4.021, "c": 11.392, "beta": 108.75}, "sites": [["La", "2e", 0.0506, 0.25, 0.1949], ["Y", "2e", 0.1614, 0.25, 0.5876], ["Y", "2e", 0.4439, 0.25, 0.333], ["Y", "2e", 0.6794, 0.25, 0.0016], ["S", "2e", 0.1196, 0.25, 0.9628], ["S", "2e", 0.3938, 0.25, 0.5571], ["S", "2e", 0.4776, 0.25, 0.1109], ["S", "2e", 0.7315, 0.25, 0.7709], ["S", "2e", 0.8031, 0.25, 0.2514], ["S", "2e", 0.9179, 0.25, 0.5925]], "relaxed_in": "r²SCAN", "starting_structure": "a calculated one from the Materials Project"}, "values": {"static_permittivity": 15.7, "electronic_permittivity": 6.19, "ionic_permittivity": 9.48, "refractive_index": 2.49, "principal_refractive_indices": [2.462, 2.497, 2.507], "birefringence": 0.045, "reflectance_below_the_gap": 0.182, "electronic_polarisability_Å3_per_formula_unit": 36.5, "static_permittivity_tensor": [[14.6, 0, -0.1], [0, 16.9, 0], [-0.1, 0, 15.6]], "electronic_permittivity_tensor": [[6.09, 0, -0.08], [0, 6.24, 0], [-0.08, 0, 6.25]], "born_charges_e": [{"site": "La", "mean": 4.05, "tensor": [[3.98, 0, -0.21], [0, 4.12, 0], [-0.36, 0, 4.05]]}, {"site": "Y1", "mean": 3.86, "tensor": [[3.84, 0, -0.26], [0, 4.26, 0], [-0.08, 0, 3.48]]}, {"site": "Y2", "mean": 3.9, "tensor": [[3.06, 0, 0.3], [0, 4.13, 0], [0.08, 0, 4.52]]}, {"site": "Y3", "mean": 3.73, "tensor": [[3.87, 0, 0.09], [0, 3.62, 0], [0.34, 0, 3.72]]}, {"site": "S1", "mean": -2.59, "tensor": [[-2.39, 0, -0.3], [0, -2.98, 0], [-0.3, 0, -2.41]]}, {"site": "S2", "mean": -2.66, "tensor": [[-3.14, 0, -0.02], [0, -2.37, 0], [0.01, 0, -2.48]]}, {"site": "S3", "mean": -2.47, "tensor": [[-2.55, 0, 0.41], [0, -2.31, 0], [0.25, 0, -2.55]]}, {"site": "S4", "mean": -2.62, "tensor": [[-2.79, 0, -0.41], [0, -3.01, 0], [-0.2, 0, -2.08]]}, {"site": "S5", "mean": -2.57, "tensor": [[-1.92, 0, 0.18], [0, -2.56, 0], [0.24, 0, -3.24]]}, {"site": "S6", "mean": -2.62, "tensor": [[-1.96, 0, 0.21], [0, -2.91, 0], [0.03, 0, -3.0]]}], "infrared_active_frequencies_cm-1": [53, 75, 76, 82, 84, 116, 139, 148, 160, 178, 185, 186, 192, 200, 209, 212, 217, 229, 232, 236, 247, 253, 273, 291, 300, 308, 329], "permittivity_that_each_adds": [0.0, 0.0, 0.06, 0.03, 0.02, 0.01, 0.03, 0.3, 0.52, 0.76, 1.25, 0.98, 1.26, 0.56, 0.67, 1.11, 0.0, 0.11, 0.33, 0.79, 0.22, 0.2, 0.0, 0.02, 0.0, 0.12, 0.11], "other_optical_frequencies_cm-1": [72, 75, 79, 88, 89, 96, 99, 115, 136, 149, 154, 161, 189, 199, 202, 209, 214, 220, 220, 223, 231, 241, 247, 250, 250, 267, 292, 302, 335, 344], "highest_polar_longitudinal_frequency_cm-1": 359}, "ground_state": {"method": "r²SCAN", "program": "dft", "energy_above_hull_meV_per_atom": 0, "magnetic_order": "none"}, "notes_on_the_results": {"notes": ["The k-mesh may be coarse for the vibrations. It wasn't refined further, since a small error in their forces would change the static permittivity by under 4%.", "The least direct gap is only 1.42 eV in r²SCAN, whose gaps are usually too narrow, so the electronic permittivity and the figures that grow with it may be too large. In our tests r²SCAN's ε∞ was 7% above measurement in GaAs, but 29% in Cu₂O, whose band edge has d states.", "Of the 9.48 that the ions add to the mean permittivity, 1.26 comes from the vibration at 192 cm⁻¹ (kinetic energy 79% S and 19% Y), 1.25 from that at 185 cm⁻¹ (88% S) and 1.11 from that at 212 cm⁻¹ (78% S and 21% Y). The lowest vibration that adds 0.1 or more is at 148 cm⁻¹ (56% Y, 28% S and 16% La), and adds 0.30. The polar vibrations' mean frequency, weighted by what each adds and taken over inverse squares, is 194 cm⁻¹. That leaves out those under 84 cm⁻¹, which together add only 0.09.", "The lowest optical vibration's kinetic energy is 65% Y and 30% S, and the highest one's 88% S and 11% Y.", "The structure's symmetry forbids piezoelectricity."]}, "run_times": {"this_property": ["r²SCAN DFPT Γ-point phonons, permittivity and Born charges with their ground state (20 atoms, 48 k-points, further k-points of its own for the field's response): 2.0 min on 16 vCPUs (AMD EPYC)."]}}